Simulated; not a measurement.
{"material": "amorphous B₄₅Si₃₂P₂₃ oxide", "nominal_atomic_percent": {"B": 15.57, "O": 65.4, "P": 7.96, "Si": 11.07}, "how_its_cells_were_made": "The learned potential PET-MAD-S 1.6 cooled 6 melts of about 100 atoms (starting temperature 3900 to 4500 K) at 110 to 120 K/ps, with its pressure corrected to DFT's, to 45% of their starting temperature, and then to 300 K in a few ps. VASP, in r²SCAN+rVV10 without spin, then relaxed each glass's atoms and volume at 0 K. Springs kept the hot anions from pairing. So fast a quench leaves more disorder than a real glass has, and the composition may really crystallise or unmix.", "cells": 6, "density": {"method": "The volume that VASP's r²SCAN+rVV10 gave after the learned potential's quench.", "known_error": "It was 4% from the measured density (root mean square) in 45 oxide glasses and dense films.", "caution": "Some of these results are doubtful; see the notes after them.", "g_per_cm3": 2.19, "notes_on_the_results": {"caution": ["In cell 3, 8.6% of the volume lies over 2.2 Å from any atom, where another cell of this glass has 2%. Such holes can put the density, the conductivity and the dielectric constants far under a dense film's."]}}, "thermal_conductivity": {"method": "Calculated by the harmonic theory of Allen and Feldman, in r²SCAN+rVV10 without spin, by our plane-wave PAW DFT code. That relaxed each cell's atoms again at its volume, to 0.003 eV/Å, and found its force constants by perturbation theory, at 500 eV and Γ. They were interpolated to 4×4×4 wavevectors, with the long-ranged forces of the Born charges. A mode's diffusivity sums its couplings to the others by the heat flux, and we gave that sum's delta function a Gaussian's standard deviation of 1.7 to 1.8 meV, which is four spacings of the lower half of the modes. The modes have Bose–Einstein statistics, and the structure is frozen at every temperature. Anharmonicity, the long free paths of sound waves, any electrons' heat and a film's interfaces are left out.", "known_error": "It usually reads low, and it failed its check on films. For about 55 bulk oxide glasses at room temperature, it gave a median 0.8 of the measured value, and 0.65 to 1.1 for eight in ten. About a quarter of those were measured as diffusivities, which we multiplied by our own heat capacities. For 19 oxide and nitride films the median was 0.8 too, but that range was 0.5 to 1.6, and it predicted the changes between one laboratory's films no better than assuming none. In–Zn and In–Ga–Zn oxides read 0.45 to 0.75, and no oxide of Hf or Zr could be checked. Other temperatures are nearly unchecked, and the cold values can be much lower still, as Si₃N₄'s was at 100 K.", "numerical_tests": "In tests on three to fourteen oxide cells each, other k-points, a higher cutoff or HSE06 moved the value at 300 K by under 2%. Twice the atoms moved Al₂O₃'s by 2%, and SiO₂'s by −1 ± 8%. VASP's force constants, with our own sum, agreed within 3% in two cells.", "cautions": ["Some of these results are doubtful; see the notes after them."], "at_300_k_w_per_m_k": 0.712, "its_standard_error_over_the_cells": 0.04, "by_cell_at_300_k_w_per_m_k": {"1": 0.642, "2": 0.671, "3": 0.629, "4": 0.708, "5": 0.858, "6": 0.763}, "thermal_diffusivity_at_300_k_mm2_per_s": 0.417, "by_temperature_w_per_m_k": {"100 K": 0.352, "150 K": 0.482, "200 K": 0.579, "250 K": 0.653, "300 K": 0.712, "400 K": 0.799, "500 K": 0.858, "600 K": 0.899}, "notes_on_the_results": {"cautions": ["In cell 3, some interpolated modes away from Γ are imaginary, and are left out."]}}, "minimum_thermal_conductivity": {"method": "Cahill and Pohl's formula, for comparison, with the speeds of sound from Voigt's averages of VASP's r²SCAN+rVV10 elastic constants. For those a learned potential proposed how the ions follow a strain.", "known_error": "For about 75 oxides and nitrides, the value at 300 K was a median 1.0 times the measured one, and 0.7 to 1.6 for eight in ten. Such cells' Young's moduli average about a fifth under the measured ones, so the speeds are probably a tenth low.", "longitudinal_and_transverse_speeds_km_per_s": [4.84, 2.84], "at_300_k_w_per_m_k": 0.93, "at_high_temperature_w_per_m_k": 1.0}, "thermodynamics": {"method": "Our harmonic sums over the same r²SCAN+rVV10 modes of our DFT code, at constant volume.", "known_error": "They weren't checked against measurements. They leave out anharmonicity, expansion, the glass transition and the configurational entropy.", "heat_capacity_j_per_g_k": {"100 K": 0.282, "150 K": 0.431, "200 K": 0.563, "250 K": 0.677, "300 K": 0.776, "400 K": 0.934, "500 K": 1.05, "600 K": 1.13}, "vibrational_entropy_at_300_k_j_per_k_and_mole_of_atoms": 13.6, "zero_point_energy_mev_per_atom": 116.0}, "vibrations": {"method": "Our sums over the same harmonic r²SCAN+rVV10 modes and Allen–Feldman diffusivities of our DFT code, with the cells pooled. A participation ratio is 1 where all atoms share a mode's energy equally.", "known_error": "They weren't checked against measurements. In four cells of various glasses, VASP's wavenumbers agreed within about 5 cm⁻¹ (root mean square). So small a cell describes the lowest band poorly, and overstates a localised mode's participation ratio.", "columns": ["per cent of the modes", "their mean diffusivity in mm²/s", "per cent of the conductivity at 300 K", "their mean participation ratio at Γ", "per cent of the infrared intensity at Γ, by the Born charges of every cell"], "by_wavenumber_per_cm": {"0 to 100": [7.2, 0.701, 21.8, 0.45, 0.0], "100 to 200": [10.5, 0.553, 24.1, 0.43, 0.2], "200 to 300": [9.2, 0.481, 17.1, 0.43, 0.5], "300 to 400": [10.0, 0.391, 13.6, 0.42, 1.6], "400 to 500": [10.4, 0.299, 9.4, 0.44, 5.2], "500 to 600": [7.5, 0.239, 4.5, 0.38, 4.8], "600 to 700": [7.7, 0.228, 3.6, 0.26, 4.5], "700 to 800": [5.5, 0.263, 2.4, 0.3, 3.8], "800 to 900": [3.9, 0.14, 0.7, 0.2, 4.7], "900 to 1000": [4.7, 0.141, 0.6, 0.17, 8.9], "1000 to 1100": [5.6, 0.188, 0.8, 0.2, 17.4], "1100 to 1200": [5.7, 0.223, 0.7, 0.19, 15.6], "1200 to 1300": [3.9, 0.17, 0.3, 0.13, 9.8], "1300 to 1400": [4.3, 0.25, 0.3, 0.14, 12.8], "1400 to 1500": [2.6, 0.294, 0.2, 0.1, 7.6], "1500 to 1600": [1.2, 0.145, 0.0, 0.07, 2.7]}}, "dielectric_response": {"method": "Perturbation theory in r²SCAN+rVV10 by our DFT code, on a shifted 2×2×2 mesh, with the ions' part from the harmonic modes at Γ. One soft mode can dominate that part in a cell, so these are medians over every cell.", "known_error": "These weren't themselves checked against measurements. In 356 oxide cells both constants were a median 2% above those of a method in VASP, whose static constant erred by about 25% against measured oxides. That one was 1.6 to 1.8 times too high for five of nine films with much La or Zr, and only 0.4 to 0.6 of the four highest measured constants, those of Nb₂O₅, SrTa₂O₆, LaLuO₃ and a bismuth borate.", "electronic_dielectric_constant": 2.2, "static_dielectric_constant": 4.01, "mean_born_charges_e": {"B": 2.38, "O": -1.54, "P": 3.45, "Si": 3.33}}, "run_times": ["r²SCAN+rVV10 relaxation, perturbation theory with a field and Allen–Feldman sums in our DFT code, 6 runs (96 to 101 atoms): 388 to 466 s each on 16 vCPUs (AMD EPYC)."]}